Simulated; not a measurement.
{"formula": "SrMoF5", "space_group": "C2/c", "property": "refractive index and optical absorption", "method": {"name": "r²SCAN+U by independent particles, moved to HSE06's gap, without excitons, local fields, phonons or spin–orbit coupling", "program": "dft", "known_error": "We have no test on magnets, and in our tests on 54 other crystals with direct gaps over 1.2 eV, it missed the refractive index measured below the gap by 3% on average."}, "notes": ["In a magnet one shift for all transitions is crude, and those within an ion's own shell, which colour many such crystals, are missing.", "The onsets share the error of HSE06's gap. In our one test on a magnet of a 4d or 5d metal HSE06's gap was about 2 eV wider than the measured one, and in 44 magnetic insulators of 3d metals it missed by 0.7 eV on average.", "Coordinates of k are in the reciprocal axes of the conventional cell.", "The remaining notes are on the crystal's structure and ground state.", "The gap in r²SCAN+U may be too narrow, but a U on Mo or W can also open a gap in a crystal that is really a metal.", "r²SCAN+U can choose the wrong magnetic order, or give one to a crystal that really has none."], "caution": "Some of these results are doubtful; see the notes after them.", "structure": {"cell": {"a": 9.641, "b": 6.959, "c": 8.064, "beta": 114.65}, "sites": [["Sr", "4e", 0, 0.4585, 0.25], ["Mo", "4a", 0, 0, 0], ["F", "4e", 0, 0.0852, 0.25], ["F", "8f", 0.0093, 0.2951, 0.9726], ["F", "8f", 0.231, 0.0209, 0.6187]], "relaxed_in": "r²SCAN+U (U = 2.7 eV on Mo)", "starting_structure": "a guess, made by putting other elements into a known structure and scaling its cell"}, "values": {"refractive_index_at_long_wavelengths": 1.5, "electronic_permittivity": 2.25, "refractive_index_at_589_nm": 1.51, "refractive_index_at_589_nm_by_polarisation": {"along c": 1.5, "along b": 1.51, "perpendicular to the bc plane": 1.53}, "birefringence_at_long_wavelengths": 0.027, "birefringence_at_589_nm": 0.027, "abbe_number": 57, "onset_of_direct_absorption_at_1_per_μm_eV": 4.75, "onset_above_band_gap_eV": 0.86, "onset_of_direct_absorption_at_10_per_μm_eV": 7.8, "direct_absorption_at_589_nm_per_μm": 0, "efficiency_of_an_ideal_solar_cell_0.5_μm_thick_by_direct_absorption_percent": 0.0}, "ground_state": {"method": "r²SCAN+U", "program": "dft", "energy_above_hull_meV_per_atom": 25, "magnetic_order": "antiferromagnetic"}, "notes_on_the_results": {"notes": ["Every transition is moved down by 0.20 eV, which makes the least direct gap 3.88 eV, as in HSE06. That is also its band gap.", "The transition across r²SCAN+U's least direct gap, at the zone-boundary point k = (1, 0, 0), is forbidden or nearly so: its Kane energy 2|p|²/m is under 0.01 eV. No transition at that point up to 3.0 eV higher has a mean Kane energy of 1 eV.", "Direct absorption that is under 1 per μm, but can still matter in a thick piece, begins at the least direct gap of 3.88 eV.", "Some polarisation reaches 1 per μm at 4.70 eV, but from 5.38 to 5.97 eV none does, and only at 7.10 eV do they all. The first polarisation lies at 4° from c and the last nearly perpendicular to the bc plane, 83° apart. In between, the strongest absorption falls back to 0.11 per μm, at 5.51 eV.", "Up to 11 eV, the mean ε₂, smoothed, has peaks of 0.18 at 5.0 eV, 1.9 at 8.1 eV, 2.2 at 8.8 eV and 2.9 at 10.0 eV.", "A weaker band lies below the main absorption, and the onset at 1 per μm may be either's.", "The remaining notes are on the crystal's structure and ground state.", "In rougher runs, whose k-points may differ, another magnetic order has nearly the lowest one's energy, and a gap in r²SCAN+U that is about 0.5 eV narrower."]}, "run_times": {"this_property": ["HSE06 single point with band energies (14 atoms, 30 k-points, bands at 4 k-points, spin-polarised): 40 s on 16 vCPUs (AMD EPYC).", "PBEsol+U single point (14 atoms, 15 k-points, spin-polarised): 10 s on 4 vCPUs (AMD EPYC).", "HSE06 single point (14 atoms, 30 k-points, spin-polarised): 2.8 min on 16 vCPUs (AMD EPYC).", "r²SCAN+U single point with independent-particle optics, 2 runs (14 atoms, 180 k-points, spin-polarised): 54 s (1 k-point for the optics, 48 empty bands) and 17 min (70 empty bands) on 16 vCPUs (AMD EPYC).", "Together these used 5.6 vCPU-hours."]}}